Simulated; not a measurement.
{"formula": "Mg6In12Sn", "space_group": "R-3m", "property": "electric field gradients and quadrupole couplings", "method": {"name": "r²SCAN", "program": "dft", "known_error": "In our tests on 74 crystals, 83 quadrupole couplings of various elements lay typically 10% from the measured ones, and within 25% four times in five, though small ones can be far off."}, "notes": ["The gradients are for atoms at rest. Vzz is the tensor's principal value of largest size. A coupling is the size of eQVzz/h, for the isotope's tabulated quadrupole moment Q (Stone, IAEA, INDC(NDS)-0833, 2021). A site's number counts its element's sites in the structure's order.", "Spin–orbit coupling is left out, which can move the gradients at and beside In and Sn. In our tests it moved some heavy elements' by next to nothing, and Bi's in Bi₂Se₃ by over half."], "caution": "Some of these results are doubtful; see the notes after them.", "structure": {"cell": {"a": 13.453, "c": 9.242}, "sites": [["Mg", "18h", 0.0893, 0.9107, 0.76], ["In", "18f", 0.2719, 0, 0], ["In", "18h", 0.1197, 0.8803, 0.4382], ["Sn", "3a", 0, 0, 0]], "relaxed_in": "r²SCAN", "starting_structure": "a calculated one from the Alexandria database"}, "values": {"sites": {"Mg": {"Vzz_1e21_V_per_m2": -0.64, "asymmetry": 0.19, "isotope": "25Mg", "quadrupole_coupling_size_MHz": 3.1, "highest_NQR_line_MHz": 0.923}, "In1": {"Vzz_1e21_V_per_m2": -7.07, "asymmetry": 0.37, "Vzz_axis": "at 40° to its shortest bond (to Mg)", "isotope": "115In", "quadrupole_coupling_size_MHz": 132, "highest_NQR_line_MHz": 21.7}, "In2": {"Vzz_1e21_V_per_m2": -3.63, "asymmetry": 0.39, "Vzz_axis": "towards a neighbouring Mg", "isotope": "115In", "quadrupole_coupling_size_MHz": 67.7, "highest_NQR_line_MHz": 11.1}, "Sn": {"Vzz_1e21_V_per_m2": -11.7, "asymmetry": 0.0}}}, "ground_state": {"method": "r²SCAN", "program": "dft", "energy_above_hull_meV_per_atom": 96, "magnetic_order": "none"}, "notes_on_the_results": {"notes": ["At In2, a coarser mesh of k-points changes the gradient by 17%.", "By Löwdin's projections, In1's p orbital along the axis of Vzz holds 0.83 electrons, and the two across it 0.61 each on average; In2's p orbital along the axis of Vzz holds 0.81 electrons, and the two across it 0.73 each on average. These counts move charge from anions to cations, so they compare only between sites with like neighbours, and to about 0.03 electron. In our tests such counts followed large changes of a gradient, but not always those of about 10%.", "At Mg and Sn, a coarser mesh of k-points may change the gradient by up to a quarter, or by 0.04 × 10²¹ V/m² where it is small."]}, "run_times": {"this_property": ["r²SCAN single point with electric field gradients, 2 runs (19 atoms): 19 s (6×6×6 k-mesh) and 30 s (448 k-points) on 16 vCPUs (Intel Xeon).", "r²SCAN single point (19 atoms, 6×6×6 k-mesh): 26 s on 16 vCPUs (Intel Xeon).", "Together these used 20 vCPU-minutes."]}}